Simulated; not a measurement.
{"formula": "Cs3Rb3MgCl8", "space_group": "R-3m", "property": "effective masses", "method": {"name": "r²SCAN+rVV10 without spin–orbit coupling or phonons, as the bare bands' conductivity masses, averaged over each edge's carriers at 300 K", "program": "The DFT code and BoltzTraP2 26.3.1", "known_error": "We have no test on bands as narrow as its holes', whose masses depend strongly on the functional, and whose real carriers often hop as small polarons, while in our tests the electrons' masses of 12 semiconductors were 8% off HSE06's."}, "notes": ["A carrier's mass is the harmonic mean over directions.", "The distance to the next band is the least at one k-point, among the states within 0.1 eV of the edge.", "Coordinates of k are in the reciprocal axes of the conventional cell.", "The remaining notes are on the crystal's structure and ground state.", "The gap of a halide in r²SCAN+rVV10 is typically 25 to 35% too narrow, by our tests."], "values": {"electron_mass_mₑ": 0.56, "electron_masses_by_direction_mₑ": {"in the ab plane": 0.54, "along c": 0.58}, "electron_density_of_states_mass_mₑ": 0.55, "effective_density_of_conduction_states_at_300_K_per_cm3": 1e+19, "conduction_bottom_at": "Γ", "distance_to_the_next_conduction_band_eV": 1.25, "hole_mass_mₑ": 3.9, "hole_masses_by_direction_mₑ": {"in the ab plane": 4.7, "along c": 3.0}, "hole_density_of_states_mass_mₑ": 11, "effective_density_of_valence_states_at_300_K_per_cm3": 9.1e+20, "valence_top_at": "zone-boundary point k = (0, 0.5, 1)", "distance_to_the_next_valence_band_eV": 0.0}, "structure": {"cell": {"a": 9.154, "c": 23.53}, "sites": [["Cs", "9d", 0.5, 0, 0.5], ["Rb", "9e", 0.5, 0, 0], ["Mg", "3a", 0, 0, 0], ["Cl", "6c", 0, 0, 0.256], ["Cl", "18h", 0.1329, 0.8671, 0.0625]], "relaxed_in": "r²SCAN+rVV10", "starting_structure": "a calculated one from the Alexandria database"}, "ground_state": {"method": "r²SCAN+rVV10", "program": "dft", "energy_above_hull_meV_per_atom": 60, "magnetic_order": "none"}, "run_times": {"this_property": ["r²SCAN+rVV10 single point with band energies, 5 runs (15 atoms, 16 k-points): from 7 s (bands at 112 k-points) to 34 s (bands at 320 k-points) on 16 vCPUs, summing to 74 s.", "r²SCAN+rVV10 single point with band energies (15 atoms, 16 k-points, bands at 10 k-points): 19 s on 4 vCPUs (Intel Xeon).", "BoltzTraP2, band interpolation and Boltzmann transport (15 atoms, 13 bands, 350 irreducible k-points): 7 s on 4 vCPUs (AMD EPYC).", "Together these used 21 vCPU-minutes."]}}